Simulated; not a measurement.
{"material": "amorphous Ta₉₅Si₅ oxide", "nominal_atomic_percent": {"O": 71.22, "Si": 1.44, "Ta": 27.34}, "how_its_cells_were_made": "The learned potential PET-MAD-S 1.6 cooled 6 melts of about 100 atoms (starting temperature 4300 to 4500 K) at 94 to 99 K/ps, with its pressure corrected to DFT's, to 45% of their starting temperature, and then to 300 K in a few ps. VASP, in r²SCAN+rVV10 without spin, then relaxed each glass's atoms and volume at 0 K. Springs kept the hot anions from pairing. So fast a quench leaves more disorder than a real glass has, and the composition may really crystallise or unmix.", "cell": "Number 3 of 6. One cell's values scatter about the glass's.", "atoms_in_the_cell": {"O": 72, "Si": 1, "Ta": 28}, "structure": {"method": "A learned potential's quench, last relaxed in r²SCAN+rVV10 by our DFT code.", "cubic_cell_side_angstrom": 11.305, "positions_angstrom": {"O": [[3.81, 7.31, 2.69], [11.12, 9.91, 8.14], [7.37, 3.66, 9.77], [9.07, 4.69, 7.57], [7.52, 1.17, 8.65], [5.48, 0.19, 10.27], [2.89, 3.25, 9.07], [5.97, 9.86, 3.39], [0.5, 7.63, 10.04], [3.1, 0.55, 8.51], [8.5, 8.45, 8.22], [0.13, 7.81, 3.55], [0.98, 0.46, 7.05], [6.83, 8.49, 10.79], [4.47, 9.67, 1.35], [0.96, 3.71, 11.06], [9.77, 5.98, 5.24], [9.96, 4.24, 10.49], [7.24, 1.97, 0.3], [9.27, 5.07, 2.62], [7.59, 5.93, 0.3], [4.81, 8.09, 4.85], [7.55, 2.03, 2.82], [5.68, 4.23, 2.49], [11.2, 6.21, 0.99], [9.59, 9.43, 10.48], [6.83, 7.0, 3.05], [11.06, 9.76, 1.39], [7.5, 2.78, 6.34], [2.04, 9.68, 9.83], [4.87, 2.98, 11.3], [5.73, 8.15, 8.0], [4.73, 5.77, 9.42], [7.45, 8.03, 5.94], [5.39, 0.9, 2.2], [0.67, 2.4, 4.01], [0.31, 11.17, 4.6], [5.26, 1.12, 6.77], [10.13, 9.17, 5.69], [9.31, 7.95, 1.66], [0.5, 1.03, 9.89], [1.06, 4.4, 6.06], [10.03, 0.73, 0.36], [11.0, 7.28, 7.42], [1.9, 8.13, 0.96], [9.64, 3.26, 4.71], [2.97, 4.49, 1.4], [7.25, 5.19, 4.84], [5.09, 6.12, 0.74], [9.74, 6.56, 9.82], [2.66, 7.42, 8.31], [7.2, 6.26, 9.14], [5.53, 6.03, 6.43], [8.87, 10.76, 2.73], [3.52, 4.8, 4.08], [7.24, 10.52, 0.9], [5.28, 2.86, 8.61], [0.58, 5.17, 8.67], [2.86, 10.33, 3.61], [6.97, 10.31, 7.2], [1.04, 0.73, 1.82], [7.19, 0.38, 4.88], [1.41, 7.07, 5.65], [9.27, 0.58, 6.56], [2.25, 5.89, 10.62], [10.74, 2.87, 1.65], [2.44, 1.88, 0.18], [3.0, 2.77, 6.2], [3.28, 5.31, 7.11], [3.01, 1.95, 3.79], [0.9, 4.82, 3.49], [4.39, 8.23, 10.45]], "Si": [[7.13, 8.75, 7.4]], "Ta": [[0.15, 5.5, 10.48], [0.45, 1.86, 0.36], [6.02, 6.79, 10.56], [5.67, 9.94, 11.27], [8.57, 4.96, 9.35], [6.3, 6.93, 5.0], [1.36, 11.11, 8.83], [4.4, 6.68, 7.87], [4.19, 5.44, 2.33], [3.02, 3.55, 10.9], [1.69, 0.63, 3.54], [0.15, 7.94, 1.73], [7.14, 0.87, 6.73], [10.74, 10.88, 6.29], [6.41, 1.99, 9.88], [8.5, 4.25, 5.8], [6.11, 2.52, 1.7], [8.25, 6.45, 1.94], [2.18, 3.59, 4.64], [4.26, 9.1, 3.22], [10.69, 3.83, 3.22], [3.83, 2.09, 7.7], [2.45, 7.82, 10.44], [1.48, 5.86, 7.16], [9.37, 10.41, 0.84], [7.14, 0.11, 3.07], [10.87, 7.44, 5.44], [10.19, 8.31, 9.03]]}}, "density": {"method": "The volume that VASP's r²SCAN+rVV10 gave after the learned potential's quench.", "known_error": "It was 4% from the measured density (root mean square) in 45 oxide glasses and dense films.", "g_per_cm3": 7.18}, "thermal_conductivity": {"method": "Calculated by the harmonic theory of Allen and Feldman, in r²SCAN+rVV10 without spin, by our plane-wave PAW DFT code. That relaxed the cell's atoms again at its volume, to 0.003 eV/Å, and found its force constants by perturbation theory, at 500 eV and Γ. They were interpolated to 4×4×4 wavevectors, with the long-ranged forces of the Born charges. A mode's diffusivity sums its couplings to the others by the heat flux, and we gave that sum's delta function a Gaussian's standard deviation of 1.1 meV, which is four spacings of the lower half of the modes. The modes have Bose–Einstein statistics, and the structure is frozen at every temperature. Anharmonicity, the long free paths of sound waves, any electrons' heat and a film's interfaces are left out.", "known_error": "It usually reads low, and it failed its check on films. For about 55 bulk oxide glasses at room temperature, it gave a median 0.8 of the measured value, and 0.65 to 1.1 for eight in ten. About a quarter of those were measured as diffusivities, which we multiplied by our own heat capacities. For 19 oxide and nitride films the median was 0.8 too, but that range was 0.5 to 1.6, and it predicted the changes between one laboratory's films no better than assuming none. In–Zn and In–Ga–Zn oxides read 0.45 to 0.75, and no oxide of Hf or Zr could be checked. Other temperatures are nearly unchecked, and the cold values can be much lower still, as Si₃N₄'s was at 100 K.", "at_300_k_w_per_m_k": 0.637, "along_x_y_and_z_at_300_k_w_per_m_k": [0.597, 0.622, 0.692], "by_temperature_w_per_m_k": {"100 K": 0.359, "150 K": 0.468, "200 K": 0.542, "250 K": 0.596, "300 K": 0.637, "400 K": 0.69, "500 K": 0.722, "600 K": 0.742}}, "dielectric_response": {"method": "Perturbation theory in r²SCAN+rVV10 by our DFT code, on a shifted 2×2×2 mesh, with the ions' part from the harmonic modes at Γ. One soft mode can dominate that part in a cell.", "known_error": "These weren't themselves checked against measurements. In 356 oxide cells both constants were a median 2% above those of a method in VASP, whose static constant erred by about 25% against measured oxides. That one was 1.6 to 1.8 times too high for five of nine films with much La or Zr, and only 0.4 to 0.6 of the four highest measured constants, those of Nb₂O₅, SrTa₂O₆, LaLuO₃ and a bismuth borate.", "electronic_dielectric_constant": 4.13, "static_dielectric_constant": 18.7, "mean_born_charges_e": {"O": -2.45, "Si": 4.4, "Ta": 6.14}}, "run_times": ["r²SCAN+rVV10 relaxation, perturbation theory with a field and Allen–Feldman sums in our DFT code (101 atoms): 684 s on 16 vCPUs (AMD EPYC)."]}